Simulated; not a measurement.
{"title": "PH₂* → PH* + H*, at neighbouring atoms of two dimers in one row (Ge–PH₂ and Ge–H) on Ge(001)-2×1", "sort": "decomposition of an adsorbed fragment", "process": "epitaxy on Ge from the vapour, or its doping, pretreatment or contamination", "equation": "PH₂* → PH* + H*", "surface": "Ge(001)-2×1: rows of dimers, eight to a cell. It is clean but for the reacting site. The site is neighbouring atoms of two dimers in one row (Ge and Ge), of which the first bears PH₂ and the second H. In the equation, * marks a group on the surface.", "series": [{"series": "decomposition of an adsorbed fragment, as the site changes (reaction: PH₂* → PH* + H*; crystal: Ge; face: (001)-2×1; cover of the other sites: none; other atom's group: H)", "what_changes": "the site", "here": "at neighbouring atoms of two dimers in one row (Ge–PH₂ and Ge–H)"}, {"series": "decomposition of an adsorbed fragment, as the crystal changes (reaction: PH₂* → PH* + H*; face: (001)-2×1; cover of the other sites: none; site: neighbouring atoms of two dimers in one row; other atom's group: H)", "what_changes": "the crystal", "here": "Ge, at neighbouring atoms of two dimers in one row (Ge–PH₂ and Ge–H)"}, {"series": "decomposition of an adsorbed fragment, as the reaction changes (crystal: Ge; face: (001)-2×1; cover of the other sites: none; site: neighbouring atoms of two dimers in one row; other atom's group: H)", "what_changes": "the reaction", "here": "PH₂* → PH* + H*, at neighbouring atoms of two dimers in one row (Ge–PH₂ and Ge–H)"}], "method": {"slab": "The slab has 7 atomic layers, and was built at the bulk's r²SCAN+rVV10 lattice constants. Its lowest two layers are held, as is the underside's ending of H. The top's reconstruction and cover were chosen, and weren't tested against others. For this record DFT relaxed all but the 64 held atoms of the slab's 148 (Ge₁₁₂PH₃₅), in a periodic cell of 16.00 by 16.00 Å at 90° (2.56 nm²) that is 25 Å high.", "dft": "Plane-wave PAW DFT in our DFT code, with a cutoff of 510 eV (around which the plane waves fade out), the single k-point (0.25, 0.25), Gaussian smearing of 0.02 eV and a dipole correction. Structures were converged on r²SCAN+rVV10's own forces, to 0.03 eV/Å unless a doubt says otherwise, by our optimiser, in which a learned potential only chooses the next point. Each energy is then a single point with a search for lower electronic states, magnetic ones included. The values in HSE06-D3(BJ), rev-vdW-DF2 and RPBE are such single points on r²SCAN+rVV10's structures, and not those methods' own minima or saddles. RPBE has no dispersion term, so can put a state that dispersion binds, as it does a large adsorbed molecule, far too high.", "search": "Paths were searched with the potential PET-MAD (PET-MAD-S 1.6, learned from r²SCAN without spin), with D3(BJ) added. From 5 choices of reacting atoms it relaxed 95 poses with the bonds half made, tried to climb from 16 of them to saddles, and drove the bonds from 10 other starts, and found 7 paths, repeats included. The choices were of these sorts: the group's H moves to a surface Ge atom that is bonded to its site, and its P atom bonds to a surface Ge atom that is bonded to its site; the group's H moves to a surface Ge atom that is bonded to its site, and its P atom bonds to a surface Ge atom that is two bonds from its site; the group's H moves to a surface Ge atom that is two bonds from its site, and its P atom bonds to a surface Ge atom that is bonded to its site; the group's H moves to a surface Ge atom that is three or more bonds from its site, and its P atom bonds to a surface Ge atom that is bonded to its site; the group's H moves to a surface Ge atom that is three or more bonds from its site, and its P atom bonds to a surface Ge atom that is two bonds from its site. 3 of the lowest paths were then tried in DFT. The record gives one that runs downhill from the gas if there is one, and otherwise the lowest, preferring those without side reactions. Each saddle has a negative curvature in DFT, and was followed down on both sides. A lower path, or another reaction altogether, may exist.", "zero_point_terms": "They are harmonic, from the vibrations of 9 atoms at and around the reacting bonds, with all the others held. Each is for r²SCAN+rVV10's own states, and needn't suit a method whose value is between others.", "warnings": "The optimiser's points go through the program's interface for dynamics, which can warn of a trajectory's energy whenever the search jumps to an unrelated structure. A real change of electronic state at a given structure shows against its single point, and is then listed as a doubt."}, "known_errors": ["This sort of step missed our check against measurements. Against a barrier that we estimated from the measured lifetime of SiH₃ on Si(001) and an assumed prefactor, with zero-point terms added and the lowest of our mechanisms, r²SCAN+rVV10 was 0.34 eV too low (36% of its size). On the same structures the error was 0.34 eV (37%) in HSE06-D3(BJ), 0.53 eV (56%) in rev-vdW-DF2, 0.40 eV (43%) in RPBE.", "In 94 random steps of this kind, a second search with two to four times the tries found a path more than 0.1 eV lower, or one with no barrier, in 6, where barriers averaged 1.0 eV. Six slower ones hadn't ended, and neither search can find a mechanism that wasn't among its routes.", "On our structures, mostly of non-metals, VASP's single points repeated 133 of r²SCAN+rVV10's barriers to 0.008 eV on average (1% of their mean size), and 159 reaction energies to 0.012 eV (1%). A finer k-mesh moved such values by under 0.01 eV on average (under 1%), and by 0.17 eV at most.", "Energies are electronic ones, extrapolated to no smearing, with no zero-point, thermal or entropy terms and no spin–orbit coupling. They hold for this slab and coverage, and the slab's size wasn't varied for this case."], "reacting_bonds": {"site_and_mechanism": "the group's H moves to a surface Ge atom that is bonded to its site, and its P atom bonds to a surface Ge atom that is bonded to its site", "bonds_to_form": ["H148–Ge12", "P146–Ge12"], "bonds_to_break": ["P146–H148"], "bonds_free_to_break_or_stay": ["Ge11–Ge12"]}, "outcome": "One saddle was found on the path.", "values": [{"quantity": "barrier", "definition": "The energy of the saddle less that of the surface before the step. The path itself starts 0.12 eV above the latter, and no barrier between those two was calculated.", "eV": {"r²SCAN+rVV10": 0.83, "HSE06-D3(BJ)": 0.95, "rev-vdW-DF2": 0.79, "RPBE": 0.87}, "agreement": "The slab's 3 methods with dispersion span 0.16 eV, or 19% of r²SCAN+rVV10's value.", "zero_point_term_to_add_eV": {"r²SCAN+rVV10": -0.07}}, {"quantity": "reverse barrier", "definition": "The energy of the saddle less that of the path's end.", "eV": {"r²SCAN+rVV10": 0.9, "HSE06-D3(BJ)": 0.99, "rev-vdW-DF2": 0.8, "RPBE": 0.77}, "agreement": "The slab's 3 methods with dispersion span 0.19 eV, or 21% of r²SCAN+rVV10's value.", "zero_point_term_to_add_eV": {"r²SCAN+rVV10": -0.07}}, {"quantity": "reaction energy", "definition": "The energy of the path's end less that of the surface before the step. It's negative where the step releases energy. The product is the minimum in which this path ends, and may not be the lowest.", "eV": {"r²SCAN+rVV10": -0.07, "HSE06-D3(BJ)": -0.04, "rev-vdW-DF2": -0.02, "RPBE": 0.1}, "agreement": "The slab's 3 methods with dispersion agree on the sign, and span 0.05 eV. RPBE, without dispersion, has the opposite sign to r²SCAN+rVV10.", "zero_point_term_to_add_eV": {"r²SCAN+rVV10": -0.01}}], "rate_constants": {"about": "log₁₀ of rates in s⁻¹ over one saddle at one site, by harmonic transition-state theory. Each takes its method's energies, and r²SCAN+rVV10's quantum vibrations of the atoms that the zero-point terms cover, with those under 50 cm⁻¹ raised to that. The spread is that of the methods with dispersion. It isn't the whole error, since tunnelling, other paths, anharmonic motion and the other atoms' entropy are left out. None is given where a barrier is too low for the theory, or from a molecule that the method binds by under 3kT. They haven't been checked against measurements, and aren't rates of growth or etching.", "tables": [{"of": "From the surface before the step over the saddle.", "rates": [{"celsius": 300, "log10_per_second": {"r²SCAN+rVV10": 5.5, "HSE06-D3(BJ)": 4.5, "rev-vdW-DF2": 6.0, "RPBE": 5.2}, "spread_in_decades": 1.5}, {"celsius": 400, "log10_per_second": {"r²SCAN+rVV10": 6.6, "HSE06-D3(BJ)": 5.7, "rev-vdW-DF2": 6.9, "RPBE": 6.3}, "spread_in_decades": 1.2}, {"celsius": 500, "log10_per_second": {"r²SCAN+rVV10": 7.3, "HSE06-D3(BJ)": 6.6, "rev-vdW-DF2": 7.6, "RPBE": 7.0}, "spread_in_decades": 1.0}]}, {"of": "Backwards from the path's end over the saddle.", "rates": [{"celsius": 300, "log10_per_second": {"r²SCAN+rVV10": 5.7, "HSE06-D3(BJ)": 5.0, "rev-vdW-DF2": 6.6, "RPBE": 6.9}, "spread_in_decades": 1.6}, {"celsius": 400, "log10_per_second": {"r²SCAN+rVV10": 6.9, "HSE06-D3(BJ)": 6.2, "rev-vdW-DF2": 7.6, "RPBE": 7.8}, "spread_in_decades": 1.4}, {"celsius": 500, "log10_per_second": {"r²SCAN+rVV10": 7.7, "HSE06-D3(BJ)": 7.2, "rev-vdW-DF2": 8.4, "RPBE": 8.6}, "spread_in_decades": 1.2}]}]}, "notes": ["A separate search over sites and conformers found no product of this equation alone that lies more than 0.05 eV below this path's."], "states": {"about": "All of these are r²SCAN+rVV10's, unless a key names another method. An atom's number is its place in the cell, and a bonded neighbour is any atom within about 1.3 times the sum of the covalent radii, which at a saddle can be a mere contact. Energies count from the surface before the step, with any arriving gas far away. An imaginary wavenumber is from DFT's curvature along a direction that the optimiser's model gave, so its size is a lower limit. Stiff vibrations are the harmonic ones above 1300 cm⁻¹, of the atoms around the reacting bonds alone. Bader's charges are left out where their basins were doubtful, and on a slab with covalent bonds between like atoms, where their signs can mislead. Löwdin's are on another scale, and are too positive by the electrons that their orbitals miss, as their mean shows. A slab's gap and edges are those of the whole thin slab at its k-points, surface states and underside included, so they aren't the material's own. Those points omit Γ, so they can overstate even the slab's gap, and serve only to compare states. The dipole is the whole cell's, and is positive where its positive end is on top.", "in_order": [{"state": "the surface before the step", "is": "a minimum", "energy_eV": 0.0, "lengths_Å": {"H148–Ge12": 4.07, "P146–Ge12": 3.97, "P146–H148": 1.42, "Ge11–Ge12": 2.59}, "stiff_vibrations_per_cm": [2348, 2365], "bonded_neighbours_Å": {"Ge11": "P146 2.35, Ge27 2.46, Ge23 2.47, Ge12 2.59", "Ge12": "Ge28 2.52, Ge24 2.53, Ge11 2.59", "P146": "H148 1.42, H147 1.42, Ge11 2.35", "H148": "P146 1.42"}, "loewdin_charges_e": {"Ge11": 0.08, "Ge12": -0.09, "P146": -0.01, "H148": 0.04, "mean of all atoms": 0.03}, "gap_eV": {"r²SCAN+rVV10": 0.73, "HSE06-D3(BJ)": 1.08}, "band_edges_from_the_vacuum_eV": {"r²SCAN+rVV10": {"highest_filled": -5.18, "lowest_empty": -4.44}, "HSE06-D3(BJ)": {"highest_filled": -5.28, "lowest_empty": -4.2}}, "dipole_e_Å": -0.16}, {"state": "the path's start", "is": "a minimum", "energy_eV": 0.12, "lengths_Å": {"H148–Ge12": 3.78, "P146–Ge12": 4.04, "P146–H148": 1.42, "Ge11–Ge12": 2.51}}, {"state": "the saddle", "is": "a saddle", "energy_eV": 0.83, "lengths_Å": {"H148–Ge12": 1.63, "P146–Ge12": 2.66, "P146–H148": 1.95, "Ge11–Ge12": 2.63}, "angles_deg": {"P146–H148–Ge12": 95, "Ge11–Ge12–H148": 98, "H148–P146–Ge12": 38, "Ge11–Ge12–P146": 51}, "imaginary_wavenumber_per_cm": 583, "stiff_vibrations_per_cm": [1648, 2335], "bonded_neighbours_Å": {"Ge11": "P146 2.28, Ge27 2.45, Ge23 2.47, Ge12 2.63", "Ge12": "H148 1.63, Ge24 2.46, Ge28 2.50, Ge11 2.63, P146 2.66", "P146": "H147 1.43, Ge11 2.28, Ge12 2.66", "H148": "Ge12 1.63"}, "loewdin_charges_e": {"Ge11": 0.09, "Ge12": 0.12, "P146": 0.14, "H148": 0.02, "mean of all atoms": 0.03}, "gap_eV": {"r²SCAN+rVV10": 0.69, "HSE06-D3(BJ)": 1.03}, "dipole_e_Å": -0.02}, {"state": "the path's end", "is": "a minimum", "energy_eV": -0.07, "lengths_Å": {"H148–Ge12": 1.55, "P146–Ge12": 2.37, "P146–H148": 3.1, "Ge11–Ge12": 3.48}, "stiff_vibrations_per_cm": [2015, 2325], "bonded_neighbours_Å": {"Ge11": "P146 2.29, Ge27 2.41, Ge23 2.42", "Ge12": "H148 1.55, P146 2.37, Ge24 2.45, Ge28 2.46", "P146": "H147 1.43, Ge11 2.29, Ge12 2.37", "H148": "Ge12 1.55"}, "loewdin_charges_e": {"Ge11": 0.25, "Ge12": 0.17, "P146": -0.02, "H148": -0.02, "mean of all atoms": 0.03}, "gap_eV": {"r²SCAN+rVV10": 0.65, "HSE06-D3(BJ)": 0.99}, "dipole_e_Å": -0.16}]}, "structures": {"about": "Positions in Å of the reacting groups and the atoms that hold them, with the vacuum along +z. The slab is periodic in its plane, so two bonded atoms may be printed a cell apart. The minima and saddles are r²SCAN+rVV10's.", "the path's start": "Ge11 8.64 7.99 15.26; Ge12 11.12 8.11 14.88; Ge23 8.09 5.89 14.10; Ge24 11.94 5.99 14.03; Ge27 8.07 10.07 14.10; Ge28 11.94 10.27 14.13; P146 8.07 7.98 17.53; H147 8.98 6.94 17.86; H148 8.99 9.02 17.87", "the saddle": "Ge11 8.67 7.98 15.15; Ge12 11.29 8.05 15.05; Ge23 8.14 5.81 14.09; Ge24 11.89 5.89 14.03; Ge27 8.13 10.12 14.07; Ge28 11.85 10.29 14.08; P146 9.70 8.10 17.18; H147 9.81 6.69 17.32; H148 11.58 8.06 16.65", "the path's end": "Ge11 8.44 7.96 15.06; Ge12 11.90 8.07 15.38; Ge23 8.03 5.79 14.10; Ge24 11.97 6.01 14.06; Ge27 8.07 10.12 14.05; Ge28 11.93 10.18 14.12; P146 9.97 8.02 16.76; H147 9.97 6.61 16.93; H148 13.05 8.00 16.41"}, "run_times": ["relaxations with the learned potential PET-MAD and D3(BJ) (148 atoms): 68 s on 8 vCPUs (Intel Xeon).", "r²SCAN+rVV10 relaxation in our DFT code, with the learned potential PET-MAD choosing the steps, 12 runs (148 to 150 atoms): 111 to 840 s each on 16 vCPUs (AMD EPYC, AMD EPYC 9755, Intel Xeon, Intel Xeon 6975P-C).", "r²SCAN+rVV10 single point in our DFT code, with a search for lower electronic states, 11 runs (148 atoms): 270 to 1,460 s each on 16 vCPUs (AMD EPYC, Intel Xeon).", "search for the step's paths with the learned potential PET-MAD and D3(BJ) (148 atoms): 2,038 s on 16 vCPUs (Intel Xeon).", "r²SCAN+rVV10 search for saddles and their ends in our DFT code, with the learned potential PET-MAD choosing the steps (148 atoms): 9,934 s on 16 vCPUs (Intel Xeon).", "rev-vdW-DF2 single point in our DFT code, with a search for lower electronic states (148 atoms): 165 s on 16 vCPUs (AMD EPYC).", "RPBE single point in our DFT code, with a search for lower electronic states (148 atoms): 182 s on 16 vCPUs (AMD EPYC).", "a run of our DFT code that needed more memory, 2 runs (148 atoms): 656 to 1,603 s each on 16 vCPUs (Intel Xeon).", "HSE06-D3(BJ) single point in our DFT code, with a search for lower electronic states (148 atoms): 2,394 s on 32 vCPUs (Intel Xeon).", "rev-vdW-DF2 single points on 2 structures in our DFT code, with a search for lower electronic states (148 atoms): 682 s on 16 vCPUs (Intel Xeon).", "RPBE single points on 2 structures in our DFT code, with a search for lower electronic states (148 atoms): 339 s on 16 vCPUs (AMD EPYC).", "HSE06-D3(BJ) single points on 2 structures in our DFT code, with a search for lower electronic states (148 atoms): 3,702 s on 32 vCPUs (AMD EPYC 9755).", "r²SCAN+rVV10 force constants by finite differences in our DFT code, 3 runs (148 atoms): 1,445 to 2,624 s each on 16 vCPUs (AMD EPYC, Intel Xeon).", "search for the lowest product with the learned potential PET-MAD and D3(BJ) (148 atoms): 419 s on 16 vCPUs (AMD EPYC)."]}